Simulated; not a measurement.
{"fragment": "SiCl4", "formula": "SiCl4", "covered_by": "F*, 8 in the cell, or 5.1 a nm²", "face": "PtSi(011)", "about": "Part of a network of reactions for the thermal atomic layer deposition of PtSi on itself. The slab was cut from the crystal at rev-vdW-DF2's lattice (a = 5.657, b = 3.626, c = 5.967 Å), and is 8.2 Å thick, with its lowest 50% of atoms held and Si outermost. In rev-vdW-DF2 it had the lowest surface energy of 37 endings of 9 low-index faces that aren't polar, each in its smallest cell, at chemical potentials midway between those of the film's equilibria with its two neighbouring solids. In rev-vdW-DF2's tests of this slab with Cl, CO and an adatom, a finer k-mesh than the energies' moved an energy of adsorption by up to 0.02 eV (1.4%), and more held layers by 0.11 eV (9.7%), where the percentages are of those energies' mean size.", "method": "Plane-wave PAW DFT in our DFT code. rev-vdW-DF2 made the structures and vibrations, from starts that learned potentials proposed, and r²SCAN+rVV10, optB88-vdW and RPBE are single points on those structures. optB88-vdW is close kin to rev-vdW-DF2, so their agreement shows little. RPBE has no dispersion, so it binds large fragments too weakly, to the slab and to each other. A star marks what is adsorbed. Energies are electronic, with no zero-point energy unless they say so. PET-MAD ran with D3 dispersion. The slab is Pt48Si48, with its lowest 48 atoms held, in a cell of 1.58 nm² by 27.5 Å, with a dipole correction. Its k-mesh is 2×2 shifted for structures and 2×2 shifted for energies, which are extrapolated from a Gaussian smearing of 0.2 eV. Each energy had a search for lower electronic states. rev-vdW-DF2's also tested for a magnet, and the other methods have spin only where it found one. In a bond or a structure the slab's atoms are marked (s) and the layer's (l), and z is from the slab's highest atom under the layer alone. Atoms count as bonded within 1.22 times the sum of their covalent radii plus 0.1 Å, and hollows of different stacking aren't told apart. Wavenumbers are with the slab held still, so by the reduced mass the stretch of a bond to one of its atoms is too low, by up to about half where that atom is much the lighter. The layer is held still too, so the stretch of a heavy atom's bond to one of its light atoms can be several times too low. The layer's copies are spectators, and whatever the equation names is added to them. Every structure has that same count, which stay whole on the slab but are arranged anew, and its energy is taken against the layer alone, as its own search arranged it, which needn't be the lowest way. What is added can squeeze the spectators into the rest of a small cell, which can cost more than on a wide face at this coverage. Only a metal atom that is added, bare or in a complex, may bond to spectators, and not if one of its ligands is their like. Any other bond to one counts as another species, and so as another step. Whether such a layer would form, or last at a process's temperature, isn't tested here.", "the_layer_alone_in_rev-vdW-DF2": {"copies_by_their_bonds": {"F to 1 Si": 8}}, "known_errors": ["Against 9 binding energies of H, O and small molecules on Ru, Rh and Ir, derived from measurements, the mean absolute error was 0.33 eV (29% of the mean size) in rev-vdW-DF2, 0.49 (43%) in r²SCAN+rVV10, 0.33 (29%) in optB88-vdW and 0.29 (25%) in RPBE. In rev-vdW-DF2, all of them were too strong. RPBE's error is mostly that of NH₃ and two alkanes, which it binds too weakly or not at all. In rev-vdW-DF2, 7 differences between them of over 0.2 eV (0.61 on average) were 25% off, and 100% had the right sign. So rev-vdW-DF2 missed our pass mark (0.2 eV and 25%, with differences under 50% off and 85% right in sign). Trends between faces are barely tested. No measured case had a halogen, a precursor or a large ligand, or was on Mo or a compound.", "That check is of clean faces. Among spectators only two values were checked, water's binding among O on Ru and CO's barrier to burning among O on Rh (with 0.44 of a layer, against the measured 0.5), and the mean absolute error was 0.18 eV (20% of the mean size) in rev-vdW-DF2, 0.33 (37%) in r²SCAN+rVV10, 0.18 (21%) in optB88-vdW and 0.27 (30%) in RPBE. These are too few for a pass.", "A lower arrangement may exist. A fragment that is no step's reactant has seldom had such a start.", "Of 161 random states and tops on covered faces, a search twice as long from another seed found one lower by over 0.1 eV for 29 (18%), by 1.12 eV at most, and only a higher one for 25. It found one for 1 of the 2 that had none.", "In 14 random cases with no spin in the narrower cells, VASP's r²SCAN+rVV10 gave the saddles' heights over their two ends within 0.008 eV of this program's on average (1.0% of their mean size), and 0.04 eV at worst."], "search": "The learned potential PET-MAD relaxed 56 starts, and then 32 changes to the lowest. The starts brought the free molecule down onto the layer or into a hole in it, or took its poses from the clean face, so a lower form may lie behind a barrier. Some were set aside, as one of the slab's atoms left its site (23 starts); a spectator rose out of contact with the slab (1 start). Another learned potential relaxed the lowest again. DFT relaxed 3 of the proposed structures.", "reaction": "SiCl4(g) → SiCl4*", "its_energy_eV": {"covered": {"rev-vdW-DF2": -0.35, "r²SCAN+rVV10": -0.44, "optB88-vdW": -0.51, "RPBE": 0.32, "range": "0.83 eV, 205% of their mean size (0.16 eV without RPBE)", "signs": "differ, but only by RPBE's"}, "clean": {"rev-vdW-DF2": -0.39, "r²SCAN+rVV10": -0.44, "optB88-vdW": -0.51, "RPBE": 0.24}}, "rise_from_the_clean_face_eV": {"rev-vdW-DF2": 0.04, "r²SCAN+rVV10": 0.0, "optB88-vdW": 0.0, "RPBE": 0.08, "range": "0.08 eV, of values near zero (0.04 eV without RPBE)", "signs": "too near zero to tell"}, "in_rev-vdW-DF2": {"bonded": "it lies clear of the slab", "bonded_on_the_clean_face": "no bond to the slab", "bonds_to_the_slab_Å": "none, and the nearest contact is 3.80 Å", "own_bonds_Å": {"Cl1–Si2": 2.03, "Si2–Cl3": 2.04, "Si2–Cl4": 2.04, "Si2–Cl5": 2.03}, "bader_charge_e": 0.02, "bader_charges_e": {"Cl1": -0.71, "Si2": 2.87, "Cl3": -0.71, "Cl4": -0.71, "Cl5": -0.71}, "work_function_eV": {"the_layer_alone": 6.17, "with_it": 6.02}, "wavenumbers_cm-1": "13 17 29 33 49 54 139 145 206 207 209 395 571 586 596", "to_the_nearest_spectators_Å": ["Cl3–F(l) 3.21", "Cl3–F(l) 3.21", "Cl4–F(l) 3.33"], "structure_Å": "Cl1 0.00 0.00 4.52; Si2 -1.23 1.49 3.89; Cl3 -2.73 0.69 2.76; Cl4 -0.15 2.83 2.79; Cl5 -2.04 2.45 5.49; F(l) -1.01 -1.75 1.58; F(l) -3.01 3.67 1.59; F(l) 2.60 4.26 1.58"}, "run_times": ["a search for a fragment's layers with the learned potential PET-MAD (120 atoms): 4,439 s on 16 vCPUs (AMD EPYC).", "anneals by molecular dynamics, and relaxations with a learned potential, and not DFT (104 atoms): 102 s on one shared H100.", "relaxations with a learned potential, and not DFT, 2 runs (104 to 109 atoms): 1 s each on one shared H100.", "rev-vdW-DF2 relaxation of a slab in our DFT code, 5 runs (104 to 109 atoms): 104 to 515 s each on 16 vCPUs (AMD EPYC, Intel Xeon).", "rev-vdW-DF2 single point on a slab in our DFT code, with a search for lower electronic states, 4 runs (104 to 109 atoms): 37 to 454 s each on 16 vCPUs (AMD EPYC, Intel Xeon).", "a search for a fragment's poses with the learned potential PET-MAD (101 atoms): 627 s on 16 vCPUs (Intel Xeon).", "a search for a fragment's poses among spectators with the learned potential PET-MAD (109 atoms): 853 s on 16 vCPUs (Intel Xeon).", "r²SCAN+rVV10 single point on a slab in our DFT code, with a search for lower electronic states, 2 runs (104 to 109 atoms): 185 to 280 s each on 16 vCPUs (AMD EPYC, Intel Xeon).", "optB88-vdW single point on a slab in our DFT code, with a search for lower electronic states, 2 runs (104 to 109 atoms): 48 to 152 s each on 16 vCPUs (AMD EPYC, Intel Xeon).", "RPBE single point on a slab in our DFT code, with a search for lower electronic states, 2 runs (104 to 109 atoms): 33 to 48 s each on 16 vCPUs (AMD EPYC, Intel Xeon).", "rev-vdW-DF2 force constants of an adsorbate by finite differences in our DFT code (109 atoms): 2,249 s on 16 vCPUs (Intel Xeon)."]}